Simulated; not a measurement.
{"formula": "Bi2Te3", "space_group": "R-3m", "property": "a dopant's or impurity's charge states, levels and formation energy", "of": {"defect": "O on Te's site", "site": ["Te", "6c", 0, 0, 0.2137]}, "series": ["Guests on Te's site in Bi2Te3 (R-3m)", "O on Te's site in different crystals"], "results": {"r²SCAN+rVV10": {"method": {"name": "r²SCAN+rVV10 supercell at one k-point, searched from several starting structures in PBEsol, corrected for its size, and set against HSE06's band edges, with the energies of the states that are stable or nearly so from a larger supercell of 95 atoms at four k-points", "program": "VASP 6.6.1 for the supercells and the alignment of the band edges, and our DFT code for the host's permittivities, gap in HSE06 and competing phases, with our own scripts for the search, the relaxations and the size correction", "known_error": "As it's run here, against 16 measured levels of s and p elements on a site (12 in Si or Ge), this method was 0.09 eV off on average, or 7% of the gap (34% at worst), where guessing mid-gap is 31% off. That passed our mark. It gave no value for 2 more. For impurities of all sorts it missed our pass mark in Ge, since it lacked over a fifth of the levels and it often mistook the change from one guest to another: 29 levels were 24% of the gap off on average, and mostly too high. The tests of the method as it's run here weren't blind: the calculation, and our rules for which values count, were refined after results on those cases had been seen, though nothing was fitted to them. Formation energies were checked only for 8 interstitial 3d metals in Si, and were 0.43 eV (16%) from measured ones on average, and mostly too low.", "formation_energies": "They are VASP's, all raised by 0.13 eV, which is our DFT code's difference from it on single points at a charge of 0, each with its own elements. That is because VASP's PAW files here are lighter."}, "values": {"host_band_gap_in_HSE06_eV": 0.84, "stable_charges": [0], "transition_levels": [], "formation_energy_with_fermi_level_at_valence_band_top_eV": {"+2": 1.72, "0": 1.33, "-1": 2.26, "-2": 3.32}, "formation_energy_with_fermi_level_in_mid_gap_eV": 1.33, "growth_for_these_energies": {"favours_the_defect": "most", "chemical_potentials_from_elements_at_0_K_eV": {"O": -1.87, "Te": 0.0}, "in_equilibrium_with": ["solid Bi₂O₂Te from the Materials Project"]}}, "bader_charges": {"method": "Bader's partition of r²SCAN+rVV10's density in our DFT code, on VASP's structures and spins, in units of e. They are usually much smaller than formal charges.", "by_the_cell's_charge": {"0": {"guest": -1.17, "atom_that_it_replaces": -0.42, "nearest_neighbours": [{"element": "Bi", "count": 3, "mean_charge": 1.04, "in_the_perfect_crystal": 0.74}]}}}, "second_code": {"method": "Our DFT code repeated the stable states in r²SCAN+rVV10 as single points on VASP's structures and spins, with its own PAW files and its own energies of the elements. It then searched each for a lower electronic state, with the spin free and the atoms held. The structures, the band edges, any change in a larger supercell and any hydrogen-like estimate are taken from the first calculation, so those aren't checked.", "formation_energy_from_the_elements_in_mid_gap": {"VASP_eV": -0.66, "dft_eV": -0.54, "difference_as_percent": 19.4}, "search_by_charge": {"0": "It found no state more than 0.05 eV lower."}}}, "HSE06": {"method": {"name": "HSE06 supercell at one k-point, with the atoms relaxed from where r²SCAN+rVV10 left them after a search in PBEsol, and corrected for its size, with r²SCAN+rVV10's changes of energy in a larger supercell of 95 atoms at four k-points", "program": "Our DFT code, after the semilocal runs in VASP 6.6.1, with our own scripts for the search, the relaxations and the size correction", "known_error": "As it's run here, against 18 measured levels of s and p elements on a site (13 in Si or Ge), this method was 0.08 eV off on average, or 9% of the gap (36% at worst), and mostly too high, where guessing mid-gap is 32% off. That passed our mark. For impurities of all sorts it missed our pass mark in Ge, since it lacked over a fifth of the levels and it often mistook the change from one guest to another: 30 levels were 24% of the gap off on average, and mostly too high. The tests of the method as it's run here weren't blind: the calculation, and our rules for which values count, were refined after results on those cases had been seen, though nothing was fitted to them."}, "values": {"host_band_gap_eV": 0.86, "stable_charges": [2, 0], "transition_levels": [{"charges": "+2/0", "above_valence_band_eV": 0.0, "below_conduction_band_eV": 0.86}]}}, "DD-RSH-CAM": {"method": {"name": "DD-RSH-CAM supercell at one k-point, with the atoms relaxed from where r²SCAN+rVV10 left them after a search in PBEsol, and corrected for its size, with r²SCAN+rVV10's changes of energy in a larger supercell of 95 atoms at four k-points", "program": "Our DFT code, after the semilocal runs in VASP 6.6.1, with our own scripts for the search, the relaxations and the size correction", "known_error": "As it's run here, against 16 measured levels of s and p elements on a site (13 in Si or Ge), this method was 0.10 eV off on average, or 10% of the gap (42% at worst), and mostly too high, where guessing mid-gap is 31% off. That passed our mark. It gave no value for 2 more. For impurities of all sorts it missed our pass mark in Ge, since it lacked over a fifth of the levels and it often mistook the change from one guest to another: 30 levels were 23% of the gap off on average, and mostly too high. The tests of the method as it's run here weren't blind: the calculation, and our rules for which values count, were refined after results on those cases had been seen, though nothing was fitted to them."}, "values": {"host_band_gap_eV": 0.7, "stable_charges": [0], "transition_levels": []}}}, "agreement": "The functionals r²SCAN+rVV10, HSE06 and DD-RSH-CAM disagree on whether this defect can turn positive (a donor level): in r²SCAN+rVV10 and DD-RSH-CAM it is stable at a charge of 0; in HSE06 at +2 and 0. A level counts here however deep it is, and needn't dope the crystal. No level has a value in two of them. These results aren't independent: the hybrids start from r²SCAN+rVV10's structures and spins, or from each other's, and try no other charge, and r²SCAN+rVV10 takes HSE06's band edges.", "formation_energy_from_the_elements_in_mid_gap": {"about": "The guest comes from its element at 0 K, and any atom that it replaces returns to its own, so no compound limits their chemical potentials. The Fermi level is in the middle of HSE06's gap, and each method has its own lowest charge there. The elements have r²SCAN's structures and magnetic orders in each method, but for weak moments and moves worth under 0.05 eV, and any change that r²SCAN found in a larger supercell is added in each. Unless it's noted otherwise, the r²SCAN and rev-vdW-DF2 values are VASP's, shifted by our DFT code's difference from it on single points in r²SCAN. The HSE06 value comes from the same code and supercells as its levels, with no dispersion forces. The rev-vdW-DF2 value comes from single points in VASP on r²SCAN's structures and spins, at each charge within 0.5 eV of the lowest in r²SCAN. HSE06's and rev-vdW-DF2's formation energies haven't been checked against measurements.", "r²SCAN+rVV10": {"program": "VASP, shifted towards our DFT code", "charge": 0, "energy_eV": -0.54}, "HSE06": {"program": "our DFT code", "charge": 0, "energy_eV": -0.31, "by_charge_with_fermi_level_at_valence_band_top_eV": {"+2": -0.31, "0": -0.31}}, "rev-vdW-DF2": {"program": "VASP, shifted towards our DFT code", "charge": 0, "energy_eV": -0.68}, "agreement": {"on_the_sign": "they agree", "spread_eV": 0.37, "spread_as_percent_of_the_mean_size": 73}}, "explaining_quantities": {"about": "These are for the first supercell, and the charges that came out stable, except those whose energy is only an estimate. Each functional relaxes from the last one's structure, and stops once it's predicted to gain under 8 meV more (16 in r²SCAN, after its first step), so distances may be a few hundredths of an Å off its own minimum, or still the last one's. One k-point can split bonds that should be equal, by as much as 6% for a soft centre in a narrow gap, and so a splitting of that size doesn't show a real distortion. A guest's move off its site may be false too. Orbitals are Kohn–Sham ones at the supercell's one k-point, which misses the band edges, and count from that functional's own valence-band top with no correction for the cell's charge, so they aren't transition levels. The nearest atoms needn't all be bonded.", "host_band_edges_on_r²SCAN+rVV10's_structure_with_the_mean_potentials_aligned": {"r²SCAN+rVV10": {"valence_band_top_eV": 0.0, "conduction_band_bottom_eV": 0.66}, "HSE06": {"valence_band_top_eV": -0.18, "conduction_band_bottom_eV": 0.66}}, "host_static_permittivity_in_r²SCAN_principal_values": [23.5, 102.9, 102.9], "r²SCAN+rVV10": {"moments_and_shares": "within VASP's atomic spheres", "nearest_atoms_of_the_replaced_atom_Å": {"Bi": [3.05, 3.08, 3.11], "Te": [3.76, 3.81]}, "by_charge": {"0": {"nearest_atoms_Å": {"Bi": [2.3, 2.3, 2.36], "Te": [3.71, 3.71]}, "guest_off_its_site_Å": 1.2, "largest_move_of_a_host_atom_Å": 0.33, "the_cell's_moment_μB": 0, "highest_filled_orbital": {"eV": -0.32, "percent_on_the_guest": 0}, "lowest_empty_orbital": {"eV": 0.89, "percent_on_the_guest": 2}}}}, "HSE06": {"moments_and_shares": "Hirshfeld's and Voronoi's, in our DFT code", "nearest_atoms_of_the_replaced_atom_Å": {"Bi": [3.05, 3.07, 3.09]}, "by_charge": {"+2": {"nearest_atoms_Å": {"Te": [1.99], "Bi": [2.11, 3.07]}, "guest_off_its_site_Å": 3.19, "largest_move_of_a_host_atom_Å": 0.6, "the_cell's_moment_μB": 0, "highest_filled_orbital": {"eV": -0.3, "percent_on_the_guest": 1}, "lowest_empty_orbital": {"eV": 1.19, "percent_on_the_guest": 2}}, "0": {"nearest_atoms_Å": {"Bi": [2.29, 2.29, 2.36]}, "guest_off_its_site_Å": 1.2, "largest_move_of_a_host_atom_Å": 0.34, "the_cell's_moment_μB": 0, "highest_filled_orbital": {"eV": -0.32, "percent_on_the_guest": 0}, "lowest_empty_orbital": {"eV": 1.19, "percent_on_the_guest": 6}}}}, "DD-RSH-CAM": {"moments_and_shares": "Hirshfeld's and Voronoi's, in our DFT code", "nearest_atoms_of_the_replaced_atom_Å": {"Bi": [3.05, 3.08, 3.11], "Te": [3.76, 3.81]}, "by_charge": {"0": {"nearest_atoms_Å": {"Bi": [2.29, 2.29, 2.35], "Te": [3.69, 3.7]}, "guest_off_its_site_Å": 1.22, "largest_move_of_a_host_atom_Å": 0.35, "the_cell's_moment_μB": 0, "highest_filled_orbital": {"eV": -0.35, "percent_on_the_guest": 0}, "lowest_empty_orbital": {"eV": 0.99, "percent_on_the_guest": 6}}}}}, "structure": {"host": {"relaxed_in": "r²SCAN+rVV10", "relaxed_by": "our DFT code", "cell": {"a": 4.395, "c": 31.38}, "sites": [["Bi", "6c", 0, 0, 0.3984], ["Te", "3a", 0, 0, 0], ["Te", "6c", 0, 0, 0.2137]], "starting_structure": "a measured one from the Crystallography Open Database"}, "defect_in_r²SCAN+rVV10": {"supercell_vectors_Å": [[-10.987, 3.806, 0.0], [-2.197, 6.344, -10.46], [-2.197, -8.881, -10.46]], "the_16_nearest_atoms_from_the_guest_by_charge_Å": {"0": [["Bi", -1.94, -1.1, 0.58], ["Bi", 1.92, -1.12, 0.6], ["Bi", 0.0, 2.27, 0.63], ["Te", -0.03, -2.59, 2.65], ["Te", 2.22, 1.27, 2.69], ["Te", -2.26, 1.29, 2.66], ["Te", -2.11, -3.69, -1.2], ["Te", 2.17, -3.71, -1.19], ["Te", 4.31, 0.03, -1.19], ["Te", -2.16, 3.74, -1.17], ["Te", -4.31, 0.05, -1.2], ["Te", 2.19, 3.74, -1.18], ["Bi", -0.02, -0.04, 4.71], ["Te", 2.15, 1.19, -4.08], ["Te", -2.18, 1.16, -4.08], ["Te", 0.0, -2.52, -4.05]]}}}, "notes": {"on all the methods": ["Charges from +2 to −2 were calculated, in a supercell of 50 atoms whose images lie 11.6 Å apart. There, at one mean-value k-point, away from Γ, VASP relaxed 86 defect structures with PBEsol, and then, with r²SCAN+rVV10, the best at each charge that the defect held. A relaxation stops, often at its first step in the second functional, once it is predicted to gain under 4 meV more in the first or 8 meV in the second (16 after its first step), and that gain is counted. One that runs out of steps may have up to 50 meV left. The size correction (after Kumagai and Oba) uses a static permittivity of 23 to 103 by axis. Of the structures in PBEsol, 32 began from random distortions on the reported site, at charges of +2, 0, −1 and −2, and eleven of these came to no usable end. Where PBEsol left other forms near the best there, the lowest few were relaxed in r²SCAN+rVV10 too. Last, three in PBEsol began from the best structure of a nearby charge. That stage found no clearly lower state that is counted. Each of two sites of Te had its own search through the charges. The numbers here are for the site Te2, on which the defect costs least in r²SCAN+rVV10, to within 0.1 eV, in mid-gap.", "The levels on the other site are only for information, and are from r²SCAN+rVV10's energies in the first supercell, counted from HSE06's valence-band top. On Te1 it costs 0.12 eV more in mid-gap, and has (0/−2) at 0.70 eV.", "An electron that might trap itself beside it wasn't sought.", "Only the nearest neighbours are listed, so longer bonds may be left out.", "An element's sites are numbered in the order in which the structure lists them.", "Every value leaves out spin–orbit coupling, which in r²SCAN+rVV10 narrows the host's gap by 0.60 eV (88%).", "The host was relaxed with its symmetry kept. On a coarser k-mesh that both codes took, VASP's gap with the supercell's PAW files differs from our DFT code's in HSE06 by −0.060 eV (−7.1%), and in DD-RSH-CAM by −0.023 eV (−3.4%). The conduction-band bottom is set by our DFT code's gap, so depths below it from VASP's cells would change by as much against VASP's own.", "DD-RSH-CAM's share of exact exchange comes from the electronic permittivity in r²SCAN, and wasn't made self-consistent. Fitted to the screening in the random-phase approximation on r²SCAN's bands, its inverse range is 1.16 Å⁻¹.", "Spin–orbit coupling closes the host's gap in r²SCAN, or nearly does, and may invert its bands, so that gap's change may understate how far the edges move.", "The search can still miss a lower structure. In 91 settled defects of a random sample, twelve further random starting structures at each charge that they held lowered the least energy at some Fermi level by over 0.1 eV in 11, in r²SCAN's first supercell. The median of those falls was 0.4 eV (17% of the gap), and the largest 1.9 eV. Counting unstable charges too, 27 of 424 states fell by over 0.1 eV. This record's values include no such further random structures.", "To scale any error here, 0.1 eV is 12% of this crystal's gap in HSE06. The tests and other runs of ours that the methods' notes cite mostly used earlier builds of the programs."], "on r²SCAN+rVV10": ["Aligned by the mean electrostatic potential, HSE06's valence-band top lies 0.18 eV below r²SCAN+rVV10's, and its conduction-band bottom level with r²SCAN+rVV10's, whose gap is 0.66 eV with the supercell's settings. Unless it is said below, a deep level stays put while those edges move, so its depth changes by that edge's shift.", "With r²SCAN+rVV10, VASP also relaxed the states that are stable or nearly so in a larger supercell, of 95 atoms whose images lie 15.2 Å apart, and corrected them likewise. That changed their energies by −0.19 eV at 0 and −0.26 eV at −1. In that cell they and the perfect crystal were last relaxed with four k-points in place of one, which by itself changed their energies by up to 0.08 eV, except that a state with a trapped or a widely spread carrier kept one, and takes that change from a state without it. The results include those changes, while the structures are the first cell's. Any other charge takes the change of the nearest one that was repeated. Counting from the valence-band top, the first cell alone gave no level in the gap. A still larger cell might move the formation energy by up to as much again, either way.", "The defect is neutral at every Fermi level, with no level in the gap. No positive state was found to be stable in the gap (though the crossing (+2/0) lies only 0.19 eV inside the valence band). No negative state was found to be stable in the gap (though the crossing (0/−1) lies only 0.08 eV inside the conduction band).", "At a charge of 0, it has 3 Bi at 2.30 to 2.36 Å, where Te had 3 Bi at 3.06 Å, and lies 1.2 Å off the site.", "At a charge of +2 it or the atoms near it can rearrange, but the best such structure that was found misses being stable by 0.38 eV where it comes nearest: it has 1 Te at 2.01 Å and 1 Bi at 2.13 Å, where Te had 3 Bi at 3.06 Å (of which 2 Bi are now 4.23 to 5.76 Å away), and lies 3.2 Å off the site, and two Te have formed a bond of 3.23 Å.", "With the Fermi level at the valence-band top, the formation energy is 2.42 eV at a charge of +1. By these runs that charge is never stable, and in a larger cell the defect may not keep it.", "O₂ is taken as no richer than at 1000 K and 1 bar, and all else is at 0 K.", "At a charge of −1 and −2, where it isn't stable, the last carriers may be the band's own, which only so small a cell holds near the defect.", "The chemical potentials rest on energies at 0 K in r²SCAN+rVV10, by our DFT code, of the elements, the host and any competing phases, each relaxed within its symmetry and searched for lower magnetic states in small cells. Those phases were picked from lists of known and predicted crystals by earlier calculations and learned potentials' estimates, so one may have been missed. Unmeasured cells that seem to be only the host with a little of the guest weren't counted.", "The formation energy depends only on the difference between the two chemical potentials, and other pairs may give the same."], "on HSE06": ["Our DFT code then relaxed the perfect cell and five of the defect's structures in HSE06, on the same lattice but without dispersion forces. The perfect cell's atoms moved by up to 0.03 Å, which gained 0.03 eV, and the defect's structures were given the same moves beforehand. The valence-band top and the gap of 0.86 eV are HSE06's by our DFT code for the crystal's own cell, whose atoms were relaxed likewise, but on a k-mesh and with its symmetry kept. That widened the gap by 0.02 eV.", "At each structure's end our DFT code searched for a lower electronic state, with the net spin free. The atoms were held in that search, so it can miss a state that is lower only once they have moved. For the states that count it found none more than 0.03 eV lower.", "With r²SCAN+rVV10, VASP also relaxed the states that are stable or nearly so in a larger supercell, of 95 atoms whose images lie 15.2 Å apart, and corrected them likewise. That changed their energies by −0.19 eV at 0 and −0.26 eV at −1. In that cell they and the perfect crystal were last relaxed with four k-points in place of one, which by itself changed their energies by up to 0.08 eV, except that a state with a trapped or a widely spread carrier kept one, and takes that change from a state without it. HSE06 wasn't run in that cell, and its energies at those charges are given the same changes. Any other charge takes the change of the nearest one that was repeated.", "As the Fermi level rises through the gap, the defect's charge goes from +2 to 0. (+2/0) lies 0.00 eV above the valence-band top and 0.86 eV below the conduction-band bottom. It takes more than one electron at once (negative U), and there the charge +1 lies 0.80 eV higher. No negative state was found to be stable in the gap (though the crossing (0/−1) lies only 0.10 eV inside the conduction band).", "Counting from the valence-band top, the study from r²SCAN+rVV10's energies, in HSE06's gap of 0.84 eV on r²SCAN's structure, has no level in the gap.", "At a charge of 0, it has 3 Bi at 2.29 to 2.36 Å, where Te had 3 Bi at 3.05 Å, and lies 1.2 Å off the site. At a charge of +2, it has 1 Te at 1.99 Å and 1 Bi at 2.11 Å, where Te had 3 Bi at 3.05 Å (of which 2 Bi are now 4.28 to 5.80 Å away), and lies 3.2 Å off the site, and two Te have formed a bond of 3.25 Å.", "The defect's own relaxation in HSE06 gained 0.04 eV at +2, 0.09 eV at +1, 0.01 eV at 0, 0.01 eV at −1 and 0.02 eV at −2.", "That near the valence-band top, and at so high a charge, (+2/0) may not lie in the gap at all, given the error of the correction for the cell's size.", "At a charge of +2 it has moved so far that it is really an interstitial beside a vacancy."], "on DD-RSH-CAM": ["Our DFT code then relaxed the perfect cell and five of the defect's structures in DD-RSH-CAM, on the same lattice but without dispersion forces. The perfect cell's atoms hardly moved. The valence-band top and the gap of 0.70 eV are DD-RSH-CAM's by our DFT code for the crystal's own cell, whose atoms were relaxed likewise, but on a k-mesh and with its symmetry kept. That hardly changed the gap. DD-RSH-CAM's share of exact exchange falls from 100% at short range to 4% at long range, which is the inverse of the crystal's electronic permittivity, and is half way between at 0.4 Å.", "At each structure's end our DFT code searched for a lower electronic state, with the net spin free. The atoms were held in that search, so it can miss a state that is lower only once they have moved. For the states that count it found none more than 0.03 eV lower.", "With r²SCAN+rVV10, VASP also relaxed the states that are stable or nearly so in a larger supercell, of 95 atoms whose images lie 15.2 Å apart, and corrected them likewise. That changed their energies by −0.19 eV at 0 and −0.26 eV at −1. In that cell they and the perfect crystal were last relaxed with four k-points in place of one, which by itself changed their energies by up to 0.08 eV, except that a state with a trapped or a widely spread carrier kept one, and takes that change from a state without it. DD-RSH-CAM wasn't run in that cell, and its energies at those charges are given the same changes. Any other charge takes the change of the nearest one that was repeated.", "The defect is neutral at every Fermi level, with no level found in the gap. No positive state was found to be stable in the gap (though the crossing (+2/0) lies only 0.11 eV inside the valence band). No negative state was found to be stable in the gap (though the crossing (0/−1) lies only 0.10 eV inside the conduction band).", "Counting from the valence-band top, the study from r²SCAN+rVV10's energies, in HSE06's gap of 0.8 eV, has no level in the gap.", "At a charge of 0, it has 3 Bi at 2.29 to 2.35 Å, where Te had 3 Bi at 3.06 Å, and lies 1.2 Å off the site.", "At a charge of +2 it can rearrange, but the best such structure that was found misses being stable by 0.22 eV where it comes nearest: it has 1 Te at 1.95 Å and 1 Bi at 2.08 Å, where Te had 3 Bi at 3.06 Å (of which 2 Bi are now 4.30 to 5.79 Å away), and lies 3.2 Å off the site, and two Te have formed a bond of 3.27 Å.", "The defect's own relaxation in DD-RSH-CAM gained 0.06 eV at +2, 0.07 eV at +1, 0.02 eV at 0, 0.02 eV at −1 and 0.03 eV at −2."]}, "run_times": ["HSE06 single point, with a search for lower states, in our DFT code (50 atoms): 1,165 s on 8 vCPUs (Intel Xeon).", "HSE06 relaxation, with a search for lower states, in our DFT code, 6 runs (50 atoms): 808 to 3,944 s each on 8 vCPUs (AMD EPYC, Intel Xeon).", "HSE06 band edges of the host in our DFT code, 2 runs (5 atoms): 16 to 47 s each on 16 vCPUs (AMD EPYC, Intel Xeon).", "HSE06 relaxation of the host's own cell in our DFT code (5 atoms): 56 s on 8 vCPUs (Intel Xeon).", "DD-RSH-CAM single point, with a search for lower states, in our DFT code (50 atoms): 1,405 s on 8 vCPUs (Intel Xeon).", "DD-RSH-CAM relaxation, with a search for lower states, in our DFT code, 6 runs (50 atoms): 693 to 2,329 s each on 8 vCPUs (AMD EPYC, Intel Xeon).", "DD-RSH-CAM band edges of the host in our DFT code (5 atoms): 47 s on 16 vCPUs (Intel Xeon).", "DD-RSH-CAM relaxation of the host's own cell in our DFT code (5 atoms): 15 s on 8 vCPUs (AMD EPYC).", "HSE06 single point of a reference in our DFT code, 2 runs (2 to 3 atoms): 10 to 43 s each on 8 vCPUs (AMD EPYC).", "r²SCAN+rVV10 single point, with a search for lower states, in our DFT code, 2 runs (50 atoms): 75 to 85 s each on 8 vCPUs (AMD EPYC).", "r²SCAN+rVV10 single point of a reference in our DFT code, 2 runs (2 to 3 atoms): 9 to 19 s each on 8 vCPUs (AMD EPYC)."]}